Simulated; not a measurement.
{"formula": "NaSbF6", "space_group": "Fm-3m", "property": "Seebeck coefficient against doping and temperature", "of": {"carriers": "electrons"}, "method": {"name": "Boltzmann equation at a constant relaxation time, on r²SCAN's bands with spin–orbit coupling", "program": "The DFT code and BoltzTraP2 26.3.1", "known_error": "In our only tests with gaps over 1 eV in r²SCAN, on three oxides and TiCoSb, whose gaps reach 2.2 eV, it fell short of all 14 measured coefficients, typically by a third."}, "notes": ["BoltzTraP2 interpolated the bands from 30 k-points that symmetry leaves distinct, and misses further points near the edges by about 1 meV.", "Each mass is that of one parabolic band with as many electrons and the same conductivity or Seebeck coefficient.", "While one sign of carrier conducts, the coefficient depends on how the relaxation time changes with energy, and not on its length. The second set of values has scattering in proportion to the density of states, which in doped crystals missed measurements by more, nearly always falling short, and sometimes had the wrong sign.", "The highest power factor is sought among the dopings of 10¹⁷ to 10²¹ per cm³ that give the coefficient the carriers' own sign, and leave the Fermi level within 0.5 eV of the gap.", "Doping only moves the Fermi level in the static crystal's bands, which is crude at 10²¹ per cm³. Phonon drag and polarons are left out, and whether the crystal can be so doped or so heated isn't calculated.", "The remaining notes are on the crystal's structure and ground state.", "A real form can lie above another if it is made at high pressure or temperature. DFT can also misrank two forms, as r²SCAN puts rutile above anatase, and hcp Co above bcc.", "The gap of a halide in r²SCAN is typically 25 to 35% too narrow, by our tests."], "caution": "The crystal's structure or ground state is in some doubt; see the notes after the results.", "structure": {"cell": {"a": 8.315}, "sites": [["Na", "4a", 0, 0, 0], ["Sb", "4b", 0.5, 0.5, 0.5], ["F", "24e", 0.2726, 0, 0]], "relaxed_in": "r²SCAN", "starting_structure": "a calculated one from the Materials Project"}, "values": {"net_doping_per_cm3": [1e+18, 1e+19, 1e+20, 1e+21], "seebeck_coefficient_microvolt_per_K": {"300 K": [-477, -282, -112, -28], "600 K": [-568, -371, -184, -54], "900 K": [-622, -424, -232, -78]}, "seebeck_coefficient_with_scattering_by_density_of_states_microvolt_per_K": {"300 K": [-426, -234, -77, -8], "600 K": [-516, -319, -137, -18], "900 K": [-567, -369, -179, -30]}, "conductivity_over_relaxation_time_1e18_per_ohm_m_s": {"300 K": [0.031, 0.31, 3.0, 24], "600 K": [0.029, 0.29, 2.9, 23], "900 K": [0.028, 0.28, 2.7, 22]}, "fermi_level_above_the_conduction_band_bottom_eV": {"300 K": [-0.08, -0.02, 0.08, 0.36], "600 K": [-0.21, -0.09, 0.05, 0.35], "900 K": [-0.37, -0.19, 0.01, 0.33]}, "conductivity_mass_in_electron_masses": {"300 K": [0.91, 0.91, 0.94, 1.2], "600 K": [0.96, 0.96, 0.99, 1.2], "900 K": [1.0, 1.0, 1.0, 1.3]}, "seebeck_mass_in_electron_masses": {"300 K": [0.88, 0.88, 0.89, 0.92], "600 K": [0.89, 0.89, 0.9, 0.92], "900 K": [0.9, 0.9, 0.91, 0.9]}, "highest_power_factor_over_relaxation_time_1e10_W_per_m_K2_s": {"300 K": 3.8, "600 K": 10, "900 K": 17}, "doping_at_that_power_factor_per_cm3": {"300 K": 7e+19, "600 K": 2e+20, "900 K": 3e+20}, "seebeck_coefficient_at_that_power_factor_microvolt_per_K": {"300 K": -136, "600 K": -141, "900 K": -146}, "gap_of_these_bands_eV": 6.25}, "ground_state": {"method": "r²SCAN", "program": "dft", "energy_above_hull_meV_per_atom": 7, "magnetic_order": "none"}, "notes_on_the_results": {"notes": ["The bands have a gap of 6.25 eV, against a gap of 6.26 eV without spin–orbit coupling.", "Within 0.3 eV of their bottom, the conduction bands have minima at Γ (one valley).", "The remaining notes are on the crystal's structure and ground state.", "The crystal lies 7 meV per atom above another structure of this formula, one built by analogy with a form of NaBiF₆, in space group R-3."]}, "run_times": {"this_property": ["r²SCAN+SOC single point with band energies (8 atoms, 4×4×4 k-mesh, bands at 20 k-points): 15 s on 4 vCPUs (Intel Xeon).", "r²SCAN+SOC single point with band energies (8 atoms, 4×4×4 k-mesh, bands at 38 k-points): 7 s on 16 vCPUs (AMD EPYC).", "BoltzTraP2, band interpolation and Boltzmann transport (8 atoms, 12 bands, 30 irreducible k-points): 8 s on 4 vCPUs (AMD EPYC).", "BoltzTraP2, band interpolation and search for valleys (8 atoms, 12 bands, 30 irreducible k-points): 3 s on 4 vCPUs (AMD EPYC).", "Together these used 3.6 vCPU-minutes."]}}